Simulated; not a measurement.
{"material": "amorphous Ge₂₆As₁₇Sb₁₃Se₄₄", "nominal_atomic_percent": {"As": 17.0, "Ge": 26.0, "Sb": 13.0, "Se": 44.0}, "how_its_cells_were_made": "A learned potential (a NEP) cooled 6 melts of about 100 atoms (starting temperature 1200 K) at 0.7 K/ps, under 0.3 GPa, and another, PET-MAD, annealed them. VASP, in r²SCAN+rVV10 without spin, then relaxed each glass's atoms and volume at 0 K. The melts were cooled under a load, which was chosen to bring six trial glasses near their measured densities. So fast a quench leaves more disorder than a real glass has, and the composition may really crystallise or unmix.", "cell": "Number 5 of 6. One cell's values scatter about the glass's.", "atoms_in_the_cell": {"As": 17, "Ge": 26, "Sb": 13, "Se": 44}, "structure": {"method": "A learned potential's quench, last relaxed in r²SCAN+rVV10 by our DFT code.", "cubic_cell_side_angstrom": 14.271, "positions_angstrom": {"As": [[2.87, 9.06, 6.01], [5.99, 2.7, 4.76], [5.18, 9.32, 12.74], [13.61, 8.85, 7.13], [8.35, 4.43, 3.4], [0.53, 11.37, 0.3], [2.39, 1.62, 5.75], [3.13, 5.3, 6.01], [6.3, 13.46, 12.8], [14.04, 11.88, 2.59], [10.04, 9.52, 9.22], [4.5, 3.66, 3.03], [4.73, 8.39, 0.72], [1.29, 10.35, 7.43], [8.24, 13.02, 0.03], [3.41, 7.16, 7.6], [4.71, 0.94, 5.95]], "Ge": [[13.37, 5.25, 6.69], [12.51, 12.04, 13.77], [6.42, 6.55, 0.76], [7.42, 0.54, 1.54], [4.82, 13.38, 4.25], [9.89, 6.14, 2.54], [2.97, 6.83, 0.09], [7.47, 2.57, 8.9], [12.32, 6.65, 3.61], [11.74, 3.17, 4.27], [2.92, 9.73, 11.72], [9.78, 2.54, 2.93], [11.04, 9.6, 1.93], [5.42, 4.46, 6.37], [12.78, 9.95, 5.13], [0.68, 6.86, 10.79], [8.8, 9.47, 0.93], [11.26, 8.54, 12.29], [6.53, 4.22, 1.77], [8.96, 5.99, 8.97], [1.86, 8.93, 9.48], [12.37, 3.72, 0.45], [5.85, 7.52, 7.7], [11.3, 12.67, 7.3], [12.47, 10.01, 8.94], [4.61, 10.76, 6.62]], "Sb": [[2.17, 0.9, 3.13], [0.95, 14.0, 14.21], [2.96, 1.77, 9.36], [11.42, 12.25, 1.91], [13.01, 1.35, 5.78], [2.02, 3.36, 12.62], [8.74, 13.92, 9.98], [4.04, 6.24, 3.65], [12.44, 7.77, 0.48], [4.57, 11.69, 13.9], [8.51, 8.8, 12.67], [1.51, 13.49, 6.81], [12.24, 4.3, 10.32]], "Se": [[6.16, 9.82, 8.15], [12.78, 12.36, 9.08], [6.88, 6.85, 9.76], [9.89, 7.72, 7.57], [3.78, 12.62, 7.87], [6.86, 6.35, 5.87], [1.53, 3.85, 10.13], [13.91, 9.36, 10.76], [12.33, 12.29, 5.19], [9.08, 3.92, 7.74], [14.02, 0.61, 2.23], [10.72, 9.0, 4.32], [13.27, 4.17, 2.77], [13.12, 14.14, 12.74], [3.74, 1.55, 11.84], [0.92, 0.18, 9.19], [7.9, 7.72, 2.38], [0.08, 9.57, 3.42], [2.6, 12.62, 3.77], [10.7, 1.99, 0.84], [10.81, 0.71, 7.02], [9.33, 11.36, 7.71], [8.65, 0.56, 3.59], [7.01, 2.49, 0.18], [7.36, 0.44, 7.89], [3.92, 5.12, 12.99], [10.69, 5.74, 0.25], [6.07, 11.46, 4.84], [7.34, 11.32, 1.52], [5.17, 0.01, 2.07], [5.44, 3.8, 8.69], [0.35, 6.47, 5.19], [11.2, 5.18, 5.57], [7.58, 6.36, 13.04], [13.51, 5.46, 12.28], [13.0, 6.33, 8.81], [10.05, 5.58, 11.02], [7.0, 12.19, 10.9], [1.89, 6.09, 2.09], [10.94, 11.05, 12.29], [1.4, 8.17, 13.13], [13.93, 3.09, 7.46], [8.05, 1.96, 11.1], [2.82, 12.14, 11.98]]}}, "density": {"method": "The volume that VASP's r²SCAN+rVV10 gave after the learned potential's quench.", "known_error": "It was about 4% under the measured density in 32 chalcogenide glasses and films.", "g_per_cm3": 4.7}, "thermal_conductivity": {"method": "Calculated by the harmonic theory of Allen and Feldman, in r²SCAN+rVV10 without spin, by our plane-wave PAW DFT code. That relaxed the cell's atoms again at its volume, to 0.003 eV/Å, and found its force constants by perturbation theory, at 300 eV and Γ. They were interpolated to 4×4×4 wavevectors, with the long-ranged forces of the Born charges. A mode's diffusivity sums its couplings to the others by the heat flux, and we gave that sum's delta function a Gaussian's standard deviation of 0.41 meV, which is four spacings of the lower half of the modes. The modes have Bose–Einstein statistics, and the structure is frozen at every temperature. Anharmonicity, the long free paths of sound waves, any electrons' heat and a film's interfaces are left out.", "known_error": "It usually reads low, and it failed its check on changes. For about 35 chalcogenide glasses and films at room temperature, it gave a median of about 0.75 of the measured value, and 0.6 to 1.15 for eight in ten. Most bulk selenides read about 0.7, as did Ge₂Sb₂Te₅, the best-measured film, while one laboratory's films and two Te-rich glasses mostly read high. It followed the changes among bulk Ge–Ga–Se glasses, but among like tellurides it did worse than assuming none. Other temperatures are unchecked, and many such glasses soften or crystallise below 600 K.", "at_300_k_w_per_m_k": 0.166, "along_x_y_and_z_at_300_k_w_per_m_k": [0.147, 0.202, 0.148], "by_temperature_w_per_m_k": {"100 K": 0.148, "150 K": 0.158, "200 K": 0.162, "250 K": 0.165, "300 K": 0.166, "400 K": 0.167, "500 K": 0.168, "600 K": 0.168}}, "dielectric_response": {"method": "Perturbation theory in r²SCAN+rVV10 by our DFT code, on one shifted k-point, with the ions' part from the harmonic modes at Γ. One soft mode can dominate that part in a cell.", "known_error": "These weren't checked against measurements, and defect levels in a quenched cell's gap can inflate them. In 99 chalcogenide cells the electronic constant was a median 6% above that of a method in VASP, and the static one 9%. In this cell, the program warned that the k-points may be too few for this response.", "electronic_dielectric_constant": 10.0, "static_dielectric_constant": 16.3, "mean_born_charges_e": {"As": -0.12, "Ge": 2.1, "Sb": 1.74, "Se": -1.71}}, "run_times": ["r²SCAN+rVV10 relaxation, perturbation theory with a field and Allen–Feldman sums in our DFT code (100 atoms): 982 s on 16 vCPUs (AMD EPYC)."]}